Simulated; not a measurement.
{"formula": "Ba2SrBi2", "space_group": "P-3m1", "property": "electric field gradients and quadrupole couplings", "method": {"name": "r²SCAN+rVV10", "program": "dft", "known_error": "In our tests on 74 crystals, 83 quadrupole couplings of various elements lay typically 10% from the measured ones, and within 25% four times in five, though small ones can be far off."}, "notes": ["The gradients are for atoms at rest. Vzz is the tensor's principal value of largest size. A coupling is the size of eQVzz/h, for the isotope's tabulated quadrupole moment Q (Stone, IAEA, INDC(NDS)-0833, 2021, and for Bi arXiv:2503.19488). The gradients are calculated with harder PAW data than usual, which can change the gradients at elements other than Bi by about a tenth.", "Spin–orbit coupling is left out, which can move the gradients at and beside Bi. In our tests it moved some heavy elements' by next to nothing, and Bi's in Bi₂Se₃ by over half.", "The remaining notes are on the crystal's structure and ground state.", "The ground state's two gaps alone don't show whether spin–orbit coupling has inverted the bands.", "Without spin–orbit coupling, the gap in r²SCAN+rVV10 of a compound of Pb, Bi or Po can be far wider than the real one, as it is in PbTe and Bi₂Te₃.", "With spin–orbit coupling a gap in r²SCAN+rVV10 is usually too narrow, unless the bands are inverted, so it needn't be nearer the real one than the gap without."], "caution": "The crystal's structure or ground state is in some doubt; see the notes after the results.", "values": {"sites": {"Ba": {"Vzz_1e21_V_per_m2": -1.78, "asymmetry": 0.0, "isotope": "137Ba", "quadrupole_coupling_size_MHz": 10.2, "highest_NQR_line_MHz": 5.08}, "Sr": {"Vzz_1e21_V_per_m2": 3.4, "asymmetry": 0.0, "isotope": "87Sr", "quadrupole_coupling_size_MHz": 25.1, "highest_NQR_line_MHz": 4.18}, "Bi": {"Vzz_1e21_V_per_m2": -5.71, "asymmetry": 0.0, "Vzz_axis": "along c (towards a neighbouring Ba)", "isotope": "209Bi", "quadrupole_coupling_size_MHz": 58.2, "highest_NQR_line_MHz": 9.71}}}, "structure": {"cell": {"a": 5.858, "c": 7.435}, "sites": [["Ba", "2d", "1/3", "2/3", 0.3042], ["Sr", "1a", 0, 0, 0], ["Bi", "2d", "1/3", "2/3", 0.796]], "relaxed_in": "r²SCAN+rVV10", "starting_structure": "a guess, made by putting other elements into another crystal's structure, and relaxing or resizing it with learned potentials"}, "ground_state": {"method": "r²SCAN+rVV10", "program": "dft", "energy_above_hull_meV_per_atom": 49, "magnetic_order": "none"}, "notes_on_the_results": {"notes": ["By Löwdin's projections, Bi's p orbital along the axis of Vzz holds 1.33 electrons, and the two across it 1.32 each on average. These counts move charge from anions to cations, so they compare only between sites with like neighbours, and to about 0.03 electron. In our tests an imbalance of under 0.2 electron followed the gradient poorly.", "The remaining notes are on the crystal's structure and ground state.", "Another structure of this formula, one from Alexandria in space group Cmc2_1, lies 14 meV per atom below the crystal."]}, "run_times": {"this_property": ["r²SCAN+rVV10 single point with electric field gradients (5 atoms, 240 k-points, 800 eV cutoff): 28 s on 4 vCPUs (AMD EPYC).", "r²SCAN+rVV10 single point (5 atoms, 240 k-points): 12 s on 4 vCPUs (AMD EPYC).", "Together these used 2.7 vCPU-minutes."]}}